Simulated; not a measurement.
{"film": "amorphous In–Ga oxide (In:Ga = 3:1)", "defect": "one H in an oxygen vacancy", "method": "Plane-wave PAW DFT in VASP 6.6.1, with the potentials In_d, Ga_d_GW, Zn, O and H, at 450 eV, in a periodic amorphous cell of about 72 metal atoms, made self-consistent at the one k-point (¼, ¼, ¼). Each run begins with a rough one in PBEsol, which in a charged cell gives a BRMIX warning, as it starts from neutral atoms. Every run is a single point at a structure that r²SCAN relaxed in our DFT code, in a cell that a learned potential had quenched. A defect's structure is a minimum from a search about one site. It needn't be the lowest there, nor its charge the stable one. The cell has one defect for about 100 O, and a uniform background cancels any charge. Its O are matched to the perfect film's by the least movement, which also names any vacant site, and a distance from the defect is from the nearest of that site and its H. r²SCAN and LAK are meta-GGAs, and HSE06 is a screened hybrid. A quadrupole coupling, as NMR sees it, is C_Q = eQV_zz/h, where V_zz is the largest principal value in size of the electric field gradient at the nucleus, with the atoms at rest and no spin. η is that tensor's asymmetry, from 0 to 1, and near 1 the sign of C_Q means little. Q is 2.85783 for ²H, −25.58 for ¹⁷O, 772 for ¹¹⁵In, 107 for ⁷¹Ga and 122 for ⁶⁷Zn, in mb (Pyykkö, Mol. Phys. 116, 1328, 2018), the last good to 8%. The cores are frozen, so their polarisation is left out. The atoms described are any H, any hydroxyl's O, the nearest metal to any H on metal and, where electrons are trapped, the nearby metal or pair of metals whose spheres gain most s electrons in r²SCAN. Beside an H, those must also match the metals that hold the electrons in our DFT code. If that leaves no O or no metal, the most changed one is added, which is that within 4 Å whose 1s level the defect moves most, up or down. In, Ga and Zn count as bonded to O within 2.65, 2.35 and 2.5 Å, and to H within 2.45, 2.2 and 2.25, and H to O within 1.3.", "film's_making": "The film is modelled by 8 cubic, periodic and stoichiometric cells of 180 atoms, with no surface and no hydrogen of their own. A learned potential cooled each from a melt, at 10 K/ps from 1,900 to 700 K, at no pressure. r²SCAN relaxed the cells to zero pressure, though a cube keeps a shear stress of about 1 GPa, and aged them: it put a vacancy (neutral, and +2) or a proton at each O, or a hydride beside each metal atom, relaxed, undid that and relaxed again, and kept any form that was over 0.04 eV lower with no O–O or metal–metal bond. A wider search can still find lower ones. A sputtered or ALD film isn't made so, and its structure may differ.", "known_errors": "Against PySCF's r²SCAN with all electrons in 11 small molecules, the gradients at In, Ga and Zn were on average 10 to 12% too small with the usual potentials, and 2 to 4% with semicore ones, which free the next s and p shells. With either they were about 4% too small at O, and 3% too large at H. In four cells of amorphous InGaZnO₄, semicore potentials raised In's by 10%, Ga's by 9% and Zn's by 4%. No value here is corrected for that. In five defects' cells with the usual potentials, a cutoff of 600 eV or four k-points moved an element's in r²SCAN by under 1% on average. No larger cell was tried, and no second code has repeated a film.", "lab_check": "Against seven measured couplings of Zn, Ga and O in crystalline oxides and hydroxides, r²SCAN's median miss was 20%, which misses our bar of 15%, LAK's 20% and HSE06's 18%. r²SCAN's were 20 to 26% too small at three Ga, 43% at the one Zn, and up to 17% too large at three O. With semicore potentials, which we tried afterwards, its median miss was 18%. We found none at In or H, or in a film.", "series": "Quadrupole couplings: single H atoms in oxygen vacancies in amorphous In–Ga oxide (In:Ga = 3:1)", "cell": {"name": "cell 6, site 129", "atoms_with_no_defect": "In54 Ga18 O108", "side_Å": 13.28, "film's_density_g/cm³": 6.51}, "charge": "+1", "hydrogen_is": "H on metal", "metals_about_the_vacant_site_in_the_perfect_film": "In4", "atoms_within_4_Å_of_the_defect_or_described_below,_by_their_numbers_in_this_cell,_xyz_in_Å": "the vacant site: -0.14 0.22 -0.20; H 179: 0.00 0.00 0.00; In 38: -1.08 -1.53 0.14; In 50: 1.76 0.56 0.95; In 53: -1.80 1.66 0.87; O 129: 0.33 2.23 1.29; In 4: -0.46 1.11 -2.59; O 72: -1.28 2.41 -1.13; O 112: 2.56 -0.91 -0.44; O 96: -2.49 -0.39 1.12; O 149: 1.35 1.95 -1.84; O 144: -2.18 -0.13 -2.11; O 102: 1.53 -1.51 2.00; O 92: 0.37 -2.87 -0.63; O 94: 0.16 -0.93 -3.24; In 14: 0.60 3.39 -0.58; In 42: 1.68 -2.05 -2.14; O 80: -0.95 -2.76 1.89; O 131: -0.54 -0.36 3.57; O 153: -2.07 -2.85 -1.19; In 37: 2.11 -3.03 0.62; Ga 61: 0.10 -2.04 3.17; O 98: 3.42 1.65 0.25; O 130: -3.83 1.60 -0.23; Ga 56: -3.89 0.24 -1.52", "nuclei": [{"nucleus": "²H of atom 179", "is": "an H on metal", "neighbours_(and_how_many_O_each_metal_has)": "In at 1.88 Å (4 O), In at 2.07 Å (5 O); nearest O at 2.60 and 2.75 Å", "C_Q_MHz": {"r²SCAN": 0.043, "LAK": 0.045, "HSE06": 0.044}, "η": {"r²SCAN": 0.27, "LAK": 0.28, "HSE06": 0.27}}, {"nucleus": "¹⁷O of atom 129", "is": "the most changed O within 4 Å", "neighbours_(and_how_many_O_each_metal_has)": "In at 2.22 Å (5 O), In at 2.22 Å (5 O), In at 2.23 Å (5 O), In at 2.25 Å (6 O)", "from_the_defect_Å": 2.55, "in_the_perfect_film": "In at 2.14 Å (5 O), In at 2.20 Å (5 O), In at 2.25 Å (6 O), In at 2.27 Å (7 O)", "moved_from_there_Å": 0.15, "in_the_perfect_film_in_r²SCAN": {"C_Q_MHz": -1.97, "η": 0.88}, "C_Q_MHz": {"r²SCAN": -2.07, "LAK": -1.96, "HSE06": -2.15}, "η": {"r²SCAN": 0.63, "LAK": 0.59, "HSE06": 0.64}}, {"nucleus": "¹¹⁵In of atom 38", "is": "the nearest metal to an H on metal", "neighbours": "O at 2.07, 2.11, 2.12 and 2.14 Å; H at 1.88 Å; nearest metal Ga at 3.04 Å", "from_the_defect_Å": 1.88, "in_the_perfect_film": "O at 2.07, 2.08, 2.11, 2.12 and 2.13 Å; nearest metal Ga at 3.01 Å", "moved_from_there_Å": 0.08, "in_the_perfect_film_in_r²SCAN": {"C_Q_MHz": 236, "η": 0.76}, "C_Q_MHz": {"r²SCAN": -238, "LAK": -236, "HSE06": -252}, "η": {"r²SCAN": 0.91, "LAK": 0.92, "HSE06": 0.88}}], "other_atoms_within_4_Å": {"columns": "the atom (and its neighbours), its distance from the defect in Å, C_Q in MHz in the perfect film in r²SCAN, the same here in r²SCAN, LAK and HSE06, and η here in r²SCAN", "rows": ["In 50 (5 O and 1 H, was 6 O) 2.07 242 176 175 187 0.23", "In 53 (6 O, was 7 O) 2.44 -186 -204 -202 -216 0.83", "In 4 (5 O, was 6 O) 2.57 -125 -163 -161 -173 0.77", "O 72 (In4) 2.64 -1.40 1.30 1.22 1.38 0.84", "O 112 (In4) 2.76 -2.72 -3.02 -2.79 -3.23 0.30", "O 96 (In4) 2.76 2.83 3.63 3.44 3.77 0.26", "O 149 (In3) 2.82 5.89 5.40 4.95 5.70 0.15", "O 144 (In2Ga) 2.82 4.47 3.68 3.42 3.91 0.87", "O 102 (In3Ga) 2.94 -1.09 -0.74 -0.66 -0.77 0.71", "O 92 (In3Ga) 2.96 -1.80 -1.43 -1.41 -1.50 0.05", "O 94 (In3Ga) 3.27 1.59 1.31 1.25 1.36 0.22", "In 14 (5 O) 3.28 -287 -291 -289 -308 0.51", "In 42 (6 O) 3.40 148 -147 -146 -154 0.93", "O 80 (In2Ga) 3.48 5.34 5.43 5.10 5.65 0.65", "O 131 (In2Ga) 3.63 4.95 4.67 4.29 4.94 0.79", "O 153 (InGa2) 3.72 2.88 2.59 2.41 2.77 0.41", "In 37 (6 O) 3.75 170 180 178 189 0.57", "Ga 61 (4 O) 3.77 -24.5 -26.8 -26.9 -28.3 0.78", "O 98 (In3) 3.81 4.44 4.61 4.26 4.90 0.54", "O 130 (In2Ga2) 3.93 3.28 3.33 3.22 3.40 0.47", "Ga 56 (4 O) 3.98 11.8 -11.9 -11.8 -12.2 0.95"]}, "run_times": ["r²SCAN ground state, with core levels and field gradients, in VASP, 2 runs (180 atoms): 656 to 853 s each on 16 vCPUs (AMD EPYC).", "LAK ground state, with core levels and field gradients, in VASP (180 atoms): 816 s on 16 vCPUs (Intel Xeon).", "HSE06 ground state, with core levels and field gradients, in VASP (180 atoms): 3,994 s on 16 vCPUs (AMD EPYC)."]}